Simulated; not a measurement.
{"formula": "RuAs2", "space_group": "Pnnm", "property": "electronic permittivity and Born charges", "method": {"name": "HSE06 perturbation theory, with the ions held, on the structure from r²SCAN", "program": "dft", "known_error": "In our tests of HSE06 on 19 crystals without moments, the electronic permittivity was typically 2% from the measured one, and at worst 35% too low."}, "notes": ["The structure's stability wasn't tested in HSE06."], "caution": "Some of these results are doubtful; see the notes after them.", "values": {"electronic_permittivity": null, "refractive_index": null, "principal_refractive_indices": null, "birefringence": null, "reflectance_below_the_gap": null, "electronic_polarisability_Å3_per_formula_unit": null, "electronic_permittivity_tensor": null, "born_charges_e": null}, "structure": {"cell": {"a": 5.435, "b": 6.202, "c": 3.001}, "sites": [["Ru", "2a", 0, 0, 0], ["As", "4g", 0.1708, 0.3667, 0]], "relaxed_in": "r²SCAN", "starting_structure": "a measured one from the Crystallography Open Database"}, "ground_state": {"method": "r²SCAN", "program": "dft", "energy_above_hull_meV_per_atom": 0, "magnetic_order": "none"}, "notes_on_the_results": {"notes": ["The numbers that follow are only as calculated, and are too unsure to count as results. The response to a field didn't converge with the k-points of our usual mesh, and no finer one was run.", "Electronic permittivity ε∞, with the ions held: 16.26 along a, 17.52 along b and 13.88 along c, with a mean of 15.88. Well below the gap and above the vibrations, the mean gives a refractive index of 3.985, and the birefringence is 0.460.", "Born charges in e, as means over directions: Ru −5.73 (principal values −6.82, −6.12 and −4.26), As +2.87 (principal values +2.28, +2.91 and +3.41).", "Where the gap without exact exchange is narrow or closed, as it is here, HSE06's electronic permittivity can be far off.", "The remaining notes are on the crystal's structure and ground state.", "At its size, the gap in r²SCAN is typically 20 to 40% too narrow, by our tests, and can be under half the real one."]}, "run_times": {"this_property": ["HSE06 single point (6 atoms, 72 k-points): 25 s on 16 vCPUs (AMD EPYC).", "HSE06 DFPT permittivity and Born charges with their ground state (6 atoms, 72 k-points): 5.5 min on 16 vCPUs (AMD EPYC).", "Together these used 95 vCPU-minutes."]}}